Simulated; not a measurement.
{"formula": "Sr2InOsO6", "space_group": "P2_1/c", "property": "altermagnetism and spin splitting", "method": {"name": "r²SCAN", "program": "dft", "known_error": "Its classing of a given order agreed with a second analysis for all 137 antiferromagnets in our tests, so it is as sure as the calculated order and structure."}, "notes": ["The values leave out spin–orbit coupling.", "The remaining notes are on the crystal's structure and ground state.", "With spin–orbit coupling a gap in r²SCAN is usually too narrow, so it needn't be nearer the real one than the gap without.", "The magnetic orders were compared without spin–orbit coupling, which is strong on Os, and can change which is lowest.", "r²SCAN can choose the wrong magnetic order, or give one to a crystal that really has none."], "caution": "The crystal's structure or ground state is in some doubt; see the notes after the results.", "values": {"is_altermagnet": false, "largest_spin_moment_within_a_sphere_μB": 1.38, "best_other_order_less_best_altermagnet_meV_per_magnetic_atom": -1.6}, "measured": ["Measured: ordered moment 1.77 μB (powder, for Os, neutron diffraction).", "Measured: ordered moment 1.77 μB (for Os, by neutron diffraction)."], "structure": {"cell": {"a": 5.701, "b": 5.718, "c": 9.858, "beta": 125.16}, "sites": [["Sr", "4e", 0.2566, 0.0318, 0.7502], ["In", "2a", 0, 0, 0], ["Os", "2d", 0.5, 0, 0.5], ["O", "4e", 0.1914, 0.0145, 0.2614], ["O", "4e", 0.263, 0.7049, 0.0361], ["O", "4e", 0.3348, 0.226, 0.0376]], "relaxed_in": "r²SCAN", "starting_structure": "a calculated one from the Materials Project"}, "ground_state": {"method": "r²SCAN", "program": "dft", "energy_above_hull_meV_per_atom": 0, "magnetic_order": "antiferromagnetic"}, "notes_on_the_results": {"notes": ["In the calculated order, spins are opposed in 2/3 of the Os–Os pairs at 5.71 Å and in none at 8.06 Å. The real crystal's pattern can be another.", "It isn't an altermagnet, since a translation takes one spin's atoms to the other's, which makes the two spins' bands the same at every k-point. Of the orders that were searched, the best altermagnet lies 1.6 meV per Os higher. That compares the best order of each sort on the structure and k-points of the search's rougher runs, and so leaves out what each gains by relaxing. The two oppose about the same shares of the near pairs of spins, so a list of orders by those shares may show them as one.", "The remaining notes are on the crystal's structure and ground state.", "Learned potentials relaxed some other structures of this formula and put them higher, and DFT didn't calculate them, so one may still be lower.", "The ground state's band edges weren't searched for again with spin–orbit coupling, so its gap with that may be too wide.", "Without a U, the gap in r²SCAN of a compound with moments on an open d shell can be several times too narrow."]}}